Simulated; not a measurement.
{"formula": "SrCa2Se3", "space_group": "P-3m1", "property": "dielectric response", "method": {"name": "r²SCAN perturbation theory for the field, and r²SCAN+rVV10 finite displacements for the vibrations, at 0 K", "program": "dft", "known_error": "In our tests against measurements, in r²SCAN, electronic permittivities of main-group and closed-shell compounds were typically 4% too high (65 crystals), and static ones under 20 were 4% off (85, mostly measured at room temperature)."}, "notes": ["The indices and the reflectance, at normal incidence, hold well below the gap and above the vibrations, and the polarisability is by Clausius and Mossotti's relation. A single permittivity is a mean over directions, and the single index and the reflectance follow from the mean electronic permittivity. The principal indices are listed lowest first, and the birefringence is their spread.", "Tensors have x along a and y in the plane of a and b, and a Born tensor is that of the atom at its site's listed position, with a row for each direction of the field. An element's sites are numbered in the structure's order.", "The listed frequencies are harmonic, at Γ and transverse, with each degenerate set given once. Stability away from Γ wasn't calculated.", "The remaining notes are on the crystal's structure and ground state.", "The gap in r²SCAN+rVV10 is typically 20 to 30% too narrow, by our tests."], "values": {"static_permittivity": 10.6, "electronic_permittivity": 4.99, "ionic_permittivity": 5.61, "refractive_index": 2.23, "principal_refractive_indices": [2.233, 2.233, 2.234], "birefringence": 0.002, "reflectance_below_the_gap": 0.145, "electronic_polarisability_Å3_per_formula_unit": 22.3, "static_permittivity_tensor": [[10.6, 0, 0], [0, 10.6, 0], [0, 0, 10.6]], "electronic_permittivity_tensor": [[4.98, 0, 0], [0, 4.98, 0], [0, 0, 4.99]], "born_charges_e": [{"site": "Sr", "mean": 2.37, "tensor": [[2.3, 0, 0], [0, 2.3, 0], [0, 0, 2.5]]}, {"site": "Ca", "mean": 2.32, "tensor": [[2.36, 0, 0], [0, 2.36, 0], [0, 0, 2.25]]}, {"site": "Se1", "mean": -2.33, "tensor": [[-2.37, 0, 0], [0, -2.37, 0], [0, 0, -2.27]]}, {"site": "Se2", "mean": -2.34, "tensor": [[-2.32, 0, 0], [0, -2.32, 0], [0, 0, -2.37]]}], "infrared_active_frequencies_cm-1": [89, 126, 139, 165, 176, 224], "permittivity_that_each_adds": [0.06, 0.16, 0.45, 1.5, 3.24, 0.19], "other_optical_frequencies_cm-1": [98, 136, 166, 256], "highest_polar_longitudinal_frequency_cm-1": 259}, "structure": {"cell": {"a": 4.255, "c": 10.437}, "sites": [["Sr", "1a", 0, 0, 0], ["Ca", "2d", "1/3", "2/3", 0.3388], ["Se", "1b", 0, 0, 0.5], ["Se", "2d", "1/3", "2/3", 0.8217]], "relaxed_in": "r²SCAN+rVV10", "starting_structure": "a calculated one from the Open Quantum Materials Database"}, "ground_state": {"method": "r²SCAN+rVV10", "program": "dft", "energy_above_hull_meV_per_atom": 9, "magnetic_order": "none"}, "notes_on_the_results": {"notes": ["Of the 5.61 that the ions add to the mean permittivity, 3.24 comes from the vibration at 176 cm⁻¹ (kinetic energy 66% Ca and 32% Se), 1.50 from that at 165 cm⁻¹ (52% Se, 26% Sr and 22% Ca) and 0.45 from that at 139 cm⁻¹ (57% Se and 41% Sr). The lowest vibration that adds 0.1 or more is at 126 cm⁻¹ (67% Se and 30% Sr), and adds 0.16. The polar vibrations' mean frequency, weighted by what each adds and taken over inverse squares, is 168 cm⁻¹.", "The lowest optical vibration's kinetic energy is 52% Se, 36% Sr and 12% Ca, and the highest one's 86% Ca and 14% Se.", "The structure's symmetry forbids piezoelectricity."]}, "run_times": {"this_property": ["r²SCAN+rVV10 finite-difference Γ-point phonons with their ground state (6 atoms, 81 k-points): 15 s on 16 vCPUs (Intel Xeon).", "r²SCAN DFPT permittivity and Born charges with their ground state (6 atoms, 81 k-points, further k-points of its own for the field's response): 33 s on 4 vCPUs (AMD EPYC).", "Together these used 6.2 vCPU-minutes."]}}